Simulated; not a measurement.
{"formula": "Al5C3N", "space_group": "P6_3/mmc", "property": "point defect", "of": {"defect": "Al vacancy", "site": ["Al", "4f", "1/3", "2/3", 0.0479]}, "method": {"name": "HSE06 supercell at one k-point, with the atoms held where r²SCAN left them after a search in PBEsol, and corrected for its size", "program": "VASP 6.6.1, with our DFT code for the band gap and the permittivities, and pydefect 0.10.1 for the correction", "known_error": "This sort of defect wasn't checked systematically, but donors' levels deeper than 0.1 eV were 0.3 eV from measured ones on average, and anion vacancies' 0.5 eV."}, "notes": ["At a charge of −1 or above, the vacancy's holes can bond the anions around it in many ways. So further starting structures brought those anions together, or moved one towards the empty site. The most promising new structures, if any, were also relaxed in r²SCAN, and count where it finds them clearly lower. A still lower one isn't ruled out.", "Only the nearest neighbours are listed, so longer bonds may be left out.", "The remaining notes are on the crystal's structure and ground state.", "A measured crystal that otherwise matches it is reported with a distortion to a lower symmetry, which the calculated one lacks.", "The gap in r²SCAN is typically 20 to 30% too narrow, by our tests."], "caution": "Some of these results are doubtful; see the notes after them.", "values": {"host_band_gap_eV": 2.32, "stable_charges": null, "transition_levels": [{"charges": "+1/-2", "above_valence_band_eV": null, "below_conduction_band_eV": null}, {"charges": "-2/-3", "above_valence_band_eV": 1.21, "below_conduction_band_eV": 1.11}]}, "structure": {"cell": {"a": 3.328, "c": 20.806}, "sites": [["Al", "2c", "1/3", "2/3", 0.25], ["Al", "4e", 0, 0, 0.1541], ["Al", "4f", "1/3", "2/3", 0.0479], ["C", "2a", 0, 0, 0], ["C", "4f", "1/3", "2/3", 0.14], ["N", "2b", 0, 0, 0.25]], "relaxed_in": "r²SCAN", "starting_structure": "a measured one from the Crystallography Open Database"}, "ground_state": {"method": "r²SCAN", "program": "our DFT code", "energy_above_hull_meV_per_atom": 47, "magnetic_order": "none"}, "notes_on_the_results": {"notes": ["Charges from +1 to −3 were calculated, in a supercell of 126 atoms whose images lie 8.8 Å apart. There, at one mean-value k-point, away from Γ, VASP relaxed 25 defect structures with PBEsol, and then, with r²SCAN, the best at each charge that the defect held. A relaxation stops, often at its first step in the second functional, once it is predicted to gain under 4 meV more in the first or 8 meV in the second, and that gain is counted. One that runs out of steps may have up to 50 meV left. The size correction (after Kumagai and Oba) uses a static permittivity of 14 to 25 by axis. Of three sites it is on the one that is lowest at a charge of −3, by 1.46 and 3.54 eV in PBEsol. Its other charges were started only there, and on another site its levels may differ.", "VASP then ran HSE06 on five of the defect's structures and on the perfect cell, with the atoms held. Those are the states that were stable in r²SCAN or might become so, and the hybrid hasn't tested any other charge. The valence-band top is the perfect cell's highest level, moved by r²SCAN's step from its k-point to the true top, and the gap of 2.3 eV is HSE06's by our DFT code.", "A hybrid can put a charge's structures and spins in another order than r²SCAN does, and tends to favour bonds between anions. So any other one that r²SCAN had relaxed was to be repeated too, if by r²SCAN's differences of energy it would come within 0.2 eV of being stable in HSE06, or within 0.8 eV where it has more such bonds than r²SCAN's choice. That added two runs, at a charge of +1 and −1, but none of them changes the stable states.", "As the Fermi level rises through the gap, the defect's charge seems to go from +1 to −2, then −3. (+1/−2) isn't settled: at a charge of 0, its hole might trap itself in so polar a crystal, and no distortion that would trap it was calculated. The charge of +1 may not be stable at all, since the state at a charge of 0 may lie lower. (−2/−3) lies 1.21 eV above the valence-band top and 1.11 eV below the conduction-band bottom.", "Counting from the valence-band top, the study from r²SCAN's energies, in the same gap, has (+1/−2) unsettled at 0.54 eV; (−2/−3) at 1.37 eV. Not all of that study's levels are settled.", "At a charge of −3, its 4 nearest C (at first 1.92 to 2.16 Å away) move about 0.2 Å outwards. At a charge of −2, with one unpaired electron and 62% of the atoms' spin on one C, its 4 nearest C (at first 1.92 to 2.16 Å away) move about 0.15 Å outwards. At a charge of +1, one C atom nearby moves 2.3 Å, into the empty site, and then has 1 C at 1.29 Å.", "At a charge of +1, HSE06 leaves a force of 1.1 eV/Å, net of any in the perfect cell, on an atom, so that state might gain up to some tenths of an eV by relaxing.", "These further numbers aren't settled. By HSE06's own states, at +1, 0, −1, −2 and −3, (0/−1) lies 0.02 eV inside the valence band, and (+1/−2) lies 0.52 eV above the valence-band top. The energy of so spread a hole depends on the cell. At its one k-point, the perfect crystal's highest filled level lies 0.10 eV below the valence-band top, and the hole gains up to 0.09 eV by exchange with itself.", "The study in r²SCAN has these doubts, which the hybrid hasn't tested. With the Fermi level at the valence-band top, C on Al's site and a distant vacancy of C together cost 3.2 eV less, so there this vacancy may turn into such a pair.", "The remaining notes are on the crystal's structure and ground state.", "The crystal's relaxation began in space group P6_3mc with 18 atoms in the primitive cell, and ended within 0.03 Å of the higher symmetry of space group P6_3/mmc."]}, "run_times": {"this_property": ["Our DFT code, r²SCAN single point (18 atoms, 98 k-points): 6 s on 4 vCPUs (AMD EPYC).", "Our DFT code, HSE06 single point with band energies (18 atoms, 98 k-points, bands at 1 k-point): 44 s on 16 vCPUs (AMD EPYC).", "Our DFT code, r²SCAN single point with band energies (18 atoms, 162 k-points, bands at 4 k-points): 10 s on 4 vCPUs (AMD EPYC).", "Our DFT code, r²SCAN DFPT Γ-point phonons, permittivity and Born charges with their ground state (18 atoms, 128 k-points, further k-points of its own for the field's response): 25 s on 16 vCPUs (AMD EPYC).", "pydefect, finite-size charge corrections, 34 runs: 2 to 4 s each on 4 vCPUs, summing to 93 s.", "Its runs, timed or not, include those on the perfect crystal, and the semilocal search for the defect's structures."]}}